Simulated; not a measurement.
{"series": "The ions of Zr(CO)X4, in the gas", "what_changes": "the ligand X", "about": "These values are gathered from the members' own records, and the series may have further members that aren't given here. A pair of members is compared in the methods that have both. The methods disagree on it if two put it in opposite orders, each by more than any stated margin, and it's otherwise too close to tell if one is within that margin. Signs are counted likewise. A percentage is null where the mean size is within the margin. Agreement between methods doesn't show that they're right.", "quantities": [{"quantity": "the vertical ionisation energy, in eV", "methods_and_checks": ["Single points in PySCF, in a triple-zeta basis with diffuse functions (quadruple zeta for CCSD(T)), on ωB97X-D3(BJ) structures, with a shared spin–orbit shift and, unless the value is vertical, zero-point energy. A member may never have been made. The check that follows covers only the members that are marked as within it. On 24 measured vertical ionisation energies of transition metals' compounds (d⁰ and d¹⁰ halides and oxides, metallocenes and two carbonyls), ωB97M-V is off by a mean of 0.22 eV (2.3%), which passes the limit of 5% that was set beforehand, as do its trends."], "members": [{"member": "ZrF4(CO) (X = F)", "ωB97M-V": 14.14, "PBE0-D3(BJ)": 13.61, "r²SCAN-D4": 13.03, "B2GP-PLYP-D3(BJ)": 14.07, "CCSD(T)": 14.44}, {"member": "ZrCl4(CO) (X = Cl)", "ωB97M-V": 11.59, "PBE0-D3(BJ)": 11.15, "r²SCAN-D4": 10.85, "B2GP-PLYP-D3(BJ)": 11.54, "CCSD(T)": 11.62}, {"member": "Zr(OMe)4(CO) (X = OMe, methoxo)", "ωB97M-V": 9.56, "PBE0-D3(BJ)": 8.98, "r²SCAN-D4": 8.49, "B2GP-PLYP-D3(BJ)": 9.44}], "agreement": {"margin": 0.05, "all methods": {"on_each_member's_sign": {"agree": 3, "disagree": 0}, "on_each_pair's_order": {"agree": 3, "disagree": 0}}, "PBE0-D3(BJ) against ωB97M-V": {"on_each_member's_sign": {"agree": 3, "disagree": 0}, "on_each_pair's_order": {"agree": 3, "disagree": 0}, "mean_difference": -0.517, "mean_absolute_difference_as_percent_of_the_mean_size": 4.4, "mean_absolute_difference_in_changes_between_members_as_percent_of_their_mean_size": 3.1}, "r²SCAN-D4 against ωB97M-V": {"on_each_member's_sign": {"agree": 3, "disagree": 0}, "on_each_pair's_order": {"agree": 3, "disagree": 0}, "mean_difference": -0.973, "mean_absolute_difference_as_percent_of_the_mean_size": 8.3, "mean_absolute_difference_in_changes_between_members_as_percent_of_their_mean_size": 8.1}, "B2GP-PLYP-D3(BJ) against ωB97M-V": {"on_each_member's_sign": {"agree": 3, "disagree": 0}, "on_each_pair's_order": {"agree": 3, "disagree": 0}, "mean_difference": -0.08, "mean_absolute_difference_as_percent_of_the_mean_size": 0.7, "mean_absolute_difference_in_changes_between_members_as_percent_of_their_mean_size": 1.5}, "CCSD(T) against ωB97M-V": {"on_each_member's_sign": {"agree": 2, "disagree": 0}, "on_each_pair's_order": {"agree": 1, "disagree": 0}, "mean_difference": 0.165, "mean_absolute_difference_as_percent_of_the_mean_size": 1.3, "mean_absolute_difference_in_changes_between_members_as_percent_of_their_mean_size": 10.6}}}, {"quantity": "the adiabatic ionisation energy, in eV", "methods_and_checks": ["Single points in PySCF, in a triple-zeta basis with diffuse functions (quadruple zeta for CCSD(T)), on ωB97X-D3(BJ) structures, with a shared spin–orbit shift and, unless the value is vertical, zero-point energy. A member may never have been made. Each ion has the lowest form that any start reached. Other isomers weren't searched for, and may lie lower. The check that follows covers only the members that are marked as within it. On 23 measured adiabatic ionisation energies of transition metals' compounds (small oxides, carbonyls, Cp compounds and three monofluorides), ωB97M-V is off by a mean of 0.22 eV (2.9%), which passes the limit of 5% that was set beforehand, as do its trends."], "members": [{"member": "ZrF4(CO) (X = F)", "note": "ZrF4(CO)⁺ has 1 stretched or broken Zr–C bond (3.63 Å). Without the long bond, its pieces are ZrF4 (Hirshfeld charge +0.59) and CO (Hirshfeld charge +0.41). They share the spin, and are closest at F and C (1.58 Å). DFT tends to favour such a sharing of the charge falsely. So this value isn't comparable with an intact ion's.", "ωB97M-V": 12.25, "PBE0-D3(BJ)": 11.92, "r²SCAN-D4": 11.8, "B2GP-PLYP-D3(BJ)": 12.23, "CCSD(T)": 12.34}, {"member": "ZrCl4(CO) (X = Cl)", "ωB97M-V": 10.59, "PBE0-D3(BJ)": 10.39, "r²SCAN-D4": 10.35, "B2GP-PLYP-D3(BJ)": 10.54, "CCSD(T)": 10.65}, {"member": "Zr(OMe)4(CO) (X = OMe, methoxo)", "ωB97M-V": 8.6, "PBE0-D3(BJ)": 8.42, "r²SCAN-D4": 8.26, "B2GP-PLYP-D3(BJ)": 8.58}], "agreement": {"margin": 0.05, "all methods": {"on_each_member's_sign": {"agree": 3, "disagree": 0}, "on_each_pair's_order": {"agree": 3, "disagree": 0}}, "PBE0-D3(BJ) against ωB97M-V": {"on_each_member's_sign": {"agree": 3, "disagree": 0}, "on_each_pair's_order": {"agree": 3, "disagree": 0}, "mean_difference": -0.237, "mean_absolute_difference_as_percent_of_the_mean_size": 2.3, "mean_absolute_difference_in_changes_between_members_as_percent_of_their_mean_size": 4.1}, "r²SCAN-D4 against ωB97M-V": {"on_each_member's_sign": {"agree": 3, "disagree": 0}, "on_each_pair's_order": {"agree": 3, "disagree": 0}, "mean_difference": -0.343, "mean_absolute_difference_as_percent_of_the_mean_size": 3.3, "mean_absolute_difference_in_changes_between_members_as_percent_of_their_mean_size": 5.8}, "B2GP-PLYP-D3(BJ) against ωB97M-V": {"on_each_member's_sign": {"agree": 3, "disagree": 0}, "on_each_pair's_order": {"agree": 3, "disagree": 0}, "mean_difference": -0.03, "mean_absolute_difference_as_percent_of_the_mean_size": 0.3, "mean_absolute_difference_in_changes_between_members_as_percent_of_their_mean_size": 0.8}, "CCSD(T) against ωB97M-V": {"on_each_member's_sign": {"agree": 2, "disagree": 0}, "on_each_pair's_order": {"agree": 1, "disagree": 0}, "mean_difference": 0.075, "mean_absolute_difference_as_percent_of_the_mean_size": 0.7, "mean_absolute_difference_in_changes_between_members_as_percent_of_their_mean_size": 1.8}}}, {"quantity": "the adiabatic electron affinity, in eV", "methods_and_checks": ["Single points in PySCF, in a triple-zeta basis with diffuse functions (quadruple zeta for CCSD(T)), on ωB97X-D3(BJ) structures, with a shared spin–orbit shift and, unless the value is vertical, zero-point energy. A member may never have been made. Each ion has the lowest form that any start reached. Other isomers weren't searched for, and may lie lower. The check that follows covers only the members that are marked as within it. On 36 measured adiabatic electron affinities of transition metals' compounds (mostly oxides and carbonyls, with only two halides), ωB97M-V is off by a mean of 0.20 eV (9.8%), which passes the limit of 12% that was set beforehand, as do its trends."], "members": [{"member": "ZrF4(CO) (X = F)", "ωB97M-V": 1.06, "PBE0-D3(BJ)": 1.28, "r²SCAN-D4": 1.34, "B2GP-PLYP-D3(BJ)": 1.08, "CCSD(T)": 1.0}, {"member": "ZrCl4(CO) (X = Cl)", "ωB97M-V": 2.02, "PBE0-D3(BJ)": 2.15, "r²SCAN-D4": 2.2, "B2GP-PLYP-D3(BJ)": 1.96, "CCSD(T)": 1.91}, {"member": "Zr(OMe)4(CO) (X = OMe, methoxo)", "ωB97M-V": 0.34, "PBE0-D3(BJ)": 0.56, "r²SCAN-D4": 0.71, "B2GP-PLYP-D3(BJ)": 0.3}], "agreement": {"margin": 0.05, "all methods": {"on_each_member's_sign": {"agree": 3, "disagree": 0}, "on_each_pair's_order": {"agree": 3, "disagree": 0}}, "PBE0-D3(BJ) against ωB97M-V": {"on_each_member's_sign": {"agree": 3, "disagree": 0}, "on_each_pair's_order": {"agree": 3, "disagree": 0}, "mean_difference": 0.19, "mean_absolute_difference_as_percent_of_the_mean_size": 16.7, "mean_absolute_difference_in_changes_between_members_as_percent_of_their_mean_size": 5.4}, "r²SCAN-D4 against ωB97M-V": {"on_each_member's_sign": {"agree": 3, "disagree": 0}, "on_each_pair's_order": {"agree": 3, "disagree": 0}, "mean_difference": 0.277, "mean_absolute_difference_as_percent_of_the_mean_size": 24.3, "mean_absolute_difference_in_changes_between_members_as_percent_of_their_mean_size": 11.3}, "B2GP-PLYP-D3(BJ) against ωB97M-V": {"on_each_member's_sign": {"agree": 3, "disagree": 0}, "on_each_pair's_order": {"agree": 3, "disagree": 0}, "mean_difference": -0.0267, "mean_absolute_difference_as_percent_of_the_mean_size": 3.5, "mean_absolute_difference_in_changes_between_members_as_percent_of_their_mean_size": 4.8}, "CCSD(T) against ωB97M-V": {"on_each_member's_sign": {"agree": 2, "disagree": 0}, "on_each_pair's_order": {"agree": 1, "disagree": 0}, "mean_difference": -0.085, "mean_absolute_difference_as_percent_of_the_mean_size": 5.5, "mean_absolute_difference_in_changes_between_members_as_percent_of_their_mean_size": 5.2}}}, {"quantity": "the peak of the total cross section for ionisation by electrons, in Å²", "methods_and_checks": ["The binary-encounter-Bethe (BEB) model, on PySCF's Hartree–Fock orbitals with its threshold moved to DFT's ionisation energy, or on G₀W₀'s levels from ωB97X-D3(BJ). Both have core potentials beyond Ne. On 1 measured peak cross section of a transition metal's compound, BEB on Hartree–Fock's levels is off by 0.30 Å² (2.0%), but that is too few to judge."], "members": [{"member": "ZrF4(CO) (X = F)", "BEB on Hartree–Fock's levels": 9.23, "BEB on G₀W₀'s levels": 11.1}, {"member": "ZrCl4(CO) (X = Cl)", "BEB on Hartree–Fock's levels": 17.7, "BEB on G₀W₀'s levels": 20.3}, {"member": "Zr(OMe)4(CO) (X = OMe, methoxo)", "BEB on Hartree–Fock's levels": 24.2, "BEB on G₀W₀'s levels": 27.6}], "agreement": {"BEB on G₀W₀'s levels against BEB on Hartree–Fock's levels": {"on_each_member's_sign": {"agree": 3, "disagree": 0}, "on_each_pair's_order": {"agree": 3, "disagree": 0}, "mean_difference": 2.62, "mean_absolute_difference_as_percent_of_the_mean_size": 15.4, "mean_absolute_difference_in_changes_between_members_as_percent_of_their_mean_size": 10.2}}}, {"quantity": "the mean static electronic polarisability, in Å³", "methods_and_checks": ["ωB97M-V without its VV10 term, in PySCF, with all electrons in x2c-TZVPPall and diffuse functions. The polarisability is the electronic part alone, from the dipole in small static fields. The check that follows covers only the members that are marked as within it. On 16 measured polarisabilities (of hydrides, halides, three metallocenes and OsO4), ωB97M-V is off by a mean of 0.31 Å³ (3.6%), which passes the limit of 6% that was set beforehand, as do its trends."], "members": [{"member": "ZrF4(CO) (X = F)", "ωB97M-V": 7.16}, {"member": "ZrCl4(CO) (X = Cl)", "ωB97M-V": 16.4}, {"member": "Zr(OMe)4(CO) (X = OMe, methoxo)", "ωB97M-V": 19.0}]}]}